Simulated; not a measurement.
{"subject": "A step of wet etching: the Si–O bond of Si(OH)–O at a bridgehead of the cage Si(OSiH₂O)₃SiH, attacked in water by H₃PO₄, with 3 further water molecules", "context": "The cluster is a free molecule that stands for one site of SiO₂, with no lattice to hold it. The etchant is met in hot phosphoric acid. Clusters and etchants are crossed systematically, so this needn't be a workable etch, and one step's rate isn't a film's etch rate.", "cluster_smiles": "O[Si:1]12O[SiH2]O[SiH](O[SiH2]O1)O[SiH2][O:2]2", "etchant_smiles": "[OH:3]P(O)(O)=O", "numbered_atoms": "1 is the centre, 2 leaves it, and 3 or an atom like it attacks. Protons on N, O, S and halogens are free to move, so the names are of the starting forms.", "total_charge": 0, "method": {"search": "A learned potential (OrbMol-v2), with a correction for the solvent that we fitted to DFT, searched at random for the complexes, intermediates and saddles, with protons passing directly or by way of the other molecules. It kept only paths on which the named etchant breaks the named bond, though a water may bind the centre too, and which leave the cluster's other bonds whole. So an attack by another of the molecules, on another bond or on a capping group may be faster. Most of that search ran on a quicker network that we taught to copy the potential, which then refined the lowest. All structures are closed shells, so no path by way of radicals, or of the solid's own electrons and holes, was searched.", "structures_and_vibrations": "B3LYP-D4 in PySCF, in a C-PCM continuum of water with SMD's radii (but at least 2 Å for metals), then converged the lowest candidates, followed each saddle downhill to both its ends by relaxations in short steps, and gave the vibrations, by differences of its forces. Its basis is def2-SVP on H to F, and def2-TZVP on heavier atoms without the main groups' f functions, with diffuse functions on N, chalcogens and halogens. Every structure, vibration and energy here is from DFT or beyond. ", "energies": "Final energies are single points by PySCF, in the def2-TZVPD basis with density fitting, in SMD's continuum of water at 25 °C, with SMD18's radii for Br and I and at least 2 Å for each metal. Elements past Kr have def2's scalar-relativistic core potentials, and there is no other relativity, no spin–orbit coupling and no counterpoise correction. The second continuum is C-PCM, with 1.2 times the van der Waals radii (1.32 Å for H, and at least 2.4 Å for metals) and no surface tensions. The values in a vacuum are on the same structures. There most ions with two or more negative charges don't bind their last electrons, which only the basis holds in.", "charges_and_bond_orders": "Charges, Wiberg's bond orders (both in intrinsic atomic orbitals) and frontier levels are ωB97M-V's in SMD. Atoms are numbered by their lines in that point's own structure, and angles are in degrees.", "free_energies": "A free energy adds to each method's energy the zero-point and thermal terms of a rigid rotor and harmonic oscillator, with Grimme's free-rotor entropy for soft modes, at 1 mol/L. Each state is the lowest arrangement that was found for it, with no symmetry number or entropy of conformers, so values are for one bond. Changes of conformer and of hydrogen bonds, the moves of protons away from an intermediate's centre or within the reactants' and products' complexes, and a metal's uptake of water are all taken to be fast.", "barriers_and_rates": "The barrier is the largest rise in free energy along the path, from the separate reactants, their complex, or any intermediate that is reached before that rise's top. B3LYP-D4, with estimated thermal terms, judges which minima off the path are so reached. But where such a minimum seemed deep enough to raise the barrier, and its way in lay within about 30 kJ/mol of that top, ωB97M-V at 25 °C settles it for all methods. Every method's barrier is along the path that is lowest by ωB97M-V, which needn't be its own lowest. Rates are Eyring's, with no tunnelling or recrossing. The continuum is that of pure water at 25 °C at every temperature, which is a rough stand-in for a hot or concentrated bath, and its own entropy is counted in the energy. Bringing molecules together costs a gas's entropy here, so a barrier from the separate reactants probably grows too fast with temperature, by roughly 15 kJ/mol in 100 K, and these rates give no reliable activation energy."}, "known_errors": "These calculations missed their check against measurements, in every method. On 31 measured rates of molecules in water, ωB97M-V's barriers are 13 kJ/mol (17%) off on average, which is over a hundredfold in rate. It orders 49 of 53 clearly different pairs of molecules' rates rightly, but its differences are about as far off as the measured ones are large. Against 19 etch rates of Si, Ge and their compounds, each taken as one site's barrier, it's 27 kJ/mol (30%) off, and orders only 16 of 21 clear pairs rightly, so it doesn't predict selectivities. Its 22 activation energies are 30 kJ/mol (51%) too low on average. No molecule tested an oxidation, fluoride's attack on Si, or any bond of Si or Ge but Si–O, and nothing tested HfO₂, ZrO₂, a low-k film or any III–V compound but AlN. For Si–O bonds, ωB97M-V's barriers are 13 kJ/mol (19%) too high on average for four methylsiloxanes with H₃O⁺ and OH⁻, but 30 (30%) too low against six etch rates of silica. In our own tests, three new searches in place of the one, with an earlier and less thorough way of following them up, moved 102 barriers by 4 kJ/mol (6%) on average, 13 of them by over 10, and by at most 26. Converging and vibrating the structures again in a triple-zeta basis on every atom moved 21 smaller cases' barriers by 1.2 kJ/mol (1.4%) on average, and by at most 4. The forces leave out the grid's response. Adding it, on a finer grid, moved 34 structures' free energies by 0.3 kJ/mol on average (0.4% of a typical barrier), and by at most 3.", "separate_reactants": {"about": "The zero of every level is the cluster alone at 1 mol/L, and the etchant together with its waters at 1 mol/L, each in the continuum.", "cluster": {"centre": "Si2", "centre's_charge": 1.95, "centre's_neighbours": [{"atoms": "Si2–O12", "group": "O(Si), which leaves", "length_ang": 1.628, "bond_order": 0.71, "charge": -1.02, "hydrogen_bonds_accepted": 0}, {"atoms": "Si2–O1", "group": "OH", "length_ang": 1.62, "bond_order": 0.79, "charge": -0.9, "hydrogen_bonds_accepted": 0, "angle_from_the_leaving_atom": 111}, {"atoms": "Si2–O3", "group": "O(Si)", "length_ang": 1.624, "bond_order": 0.72, "charge": -1.01, "hydrogen_bonds_accepted": 0, "angle_from_the_leaving_atom": 109}, {"atoms": "Si2–O9", "group": "O(Si)", "length_ang": 1.628, "bond_order": 0.71, "charge": -1.02, "hydrogen_bonds_accepted": 0, "angle_from_the_leaving_atom": 108}], "highest_filled_eV": -10.723, "lowest_empty_eV": 0.723, "imaginary_modes_counted_as_real_per_cm": ["5i"]}, "etchant_with_its_waters": {"molecules": "H₃PO₄ + 3 H₂O", "highest_filled_eV": -11.023, "imaginary_modes_counted_as_real_per_cm": ["14i"]}}, "mechanism": "associative: the centre takes a new group, and the bond breaks afterwards", "lowest_path_found": [{"point": "the reactants' complex", "molecules": "Si₅H₈O₇ + H₃PO₄ + 3 H₂O", "free_energy_at_25_C_kJ_per_mol": {"ωB97M-V": 19.7, "PBE0-D3(BJ)": 15.3, "r²SCAN-D4": 14.6, "LC-ωPBE-D3(BJ)": 17.7, "ωB97M-V in C-PCM": 20.7}, "energy_without_thermal_terms_by_ωB97M-V_kJ_per_mol": -48.1, "centre": "Si2", "centre's_charge": 1.93, "centre's_neighbours": [{"atoms": "Si2–O12", "group": "O(Si), which leaves", "length_ang": 1.648, "bond_order": 0.68, "charge": -1.01, "hydrogen_bonds_accepted": 1}, {"atoms": "Si2–O1", "group": "OH", "length_ang": 1.607, "bond_order": 0.83, "charge": -0.92, "hydrogen_bonds_accepted": 0, "angle_from_the_leaving_atom": 111}, {"atoms": "Si2–O3", "group": "O(Si)", "length_ang": 1.627, "bond_order": 0.72, "charge": -1.01, "hydrogen_bonds_accepted": 0, "angle_from_the_leaving_atom": 107}, {"atoms": "Si2–O9", "group": "O(Si)", "length_ang": 1.625, "bond_order": 0.71, "charge": -1.01, "hydrogen_bonds_accepted": 0, "angle_from_the_leaving_atom": 108}]}, {"point": "saddle 1", "what": "Between the two ends of its descents, Si2–O17 forms.", "unstable_mode_per_cm": "107i", "that_mode_mostly_changes": ["Si2–O17"], "free_energy_at_25_C_kJ_per_mol": {"ωB97M-V": 60.1, "PBE0-D3(BJ)": 61.9, "r²SCAN-D4": 58.2, "LC-ωPBE-D3(BJ)": 61.4, "ωB97M-V in C-PCM": 60.5}, "energy_without_thermal_terms_by_ωB97M-V_kJ_per_mol": -19.5, "centre": "Si2", "centre's_charge": 1.89, "centre's_neighbours": [{"atoms": "Si2–O12", "group": "O(Si), which leaves", "length_ang": 1.69, "bond_order": 0.63, "charge": -1.02, "hydrogen_bonds_accepted": 0}, {"atoms": "Si2–O1", "group": "OH", "length_ang": 1.648, "bond_order": 0.74, "charge": -0.86, "hydrogen_bonds_accepted": 1, "angle_from_the_leaving_atom": 100}, {"atoms": "Si2–O3", "group": "O(Si)", "length_ang": 1.633, "bond_order": 0.7, "charge": -1.0, "hydrogen_bonds_accepted": 0, "angle_from_the_leaving_atom": 100}, {"atoms": "Si2–O9", "group": "O(Si)", "length_ang": 1.64, "bond_order": 0.69, "charge": -1.0, "hydrogen_bonds_accepted": 0, "angle_from_the_leaving_atom": 98}, {"atoms": "Si2–O17", "group": "O(P)", "length_ang": 2.26, "bond_order": 0.22, "charge": -1.0, "hydrogen_bonds_accepted": 0, "angle_from_the_leaving_atom": 178}]}, {"point": "intermediate 1", "what": "an adduct", "molecules": "Si₅H₁₁PO₁₁ + 3 H₂O", "free_energy_at_25_C_kJ_per_mol": {"ωB97M-V": 53.2, "PBE0-D3(BJ)": 52.1, "r²SCAN-D4": 47.8, "LC-ωPBE-D3(BJ)": 50.8, "ωB97M-V in C-PCM": 53.1}, "energy_without_thermal_terms_by_ωB97M-V_kJ_per_mol": -26.5, "centre": "Si2", "centre's_charge": 1.87, "centre's_neighbours": [{"atoms": "Si2–O12", "group": "O(Si), which leaves", "length_ang": 1.745, "bond_order": 0.57, "charge": -1.03, "hydrogen_bonds_accepted": 0}, {"atoms": "Si2–O1", "group": "OH", "length_ang": 1.67, "bond_order": 0.71, "charge": -0.86, "hydrogen_bonds_accepted": 1, "angle_from_the_leaving_atom": 93}, {"atoms": "Si2–O3", "group": "O(Si)", "length_ang": 1.656, "bond_order": 0.67, "charge": -1.01, "hydrogen_bonds_accepted": 0, "angle_from_the_leaving_atom": 94}, {"atoms": "Si2–O9", "group": "O(Si)", "length_ang": 1.668, "bond_order": 0.65, "charge": -1.01, "hydrogen_bonds_accepted": 0, "angle_from_the_leaving_atom": 93}, {"atoms": "Si2–O17", "group": "O(P)", "length_ang": 1.885, "bond_order": 0.41, "charge": -0.96, "hydrogen_bonds_accepted": 0, "angle_from_the_leaving_atom": 178}]}, {"point": "saddle 2", "what": "Between the two ends of its descents, Si2–O12 breaks and H34 moves from O19 to O12.", "unstable_mode_per_cm": "558i", "that_mode_mostly_changes": ["O12–H34", "O19–H34"], "free_energy_at_25_C_kJ_per_mol": {"ωB97M-V": 72.6, "PBE0-D3(BJ)": 70.2, "r²SCAN-D4": 65.6, "LC-ωPBE-D3(BJ)": 66.5, "ωB97M-V in C-PCM": 78.5}, "energy_without_thermal_terms_by_ωB97M-V_kJ_per_mol": -1.7, "centre": "Si2", "centre's_charge": 1.87, "centre's_neighbours": [{"atoms": "Si2–O12", "group": "OH(Si), which leaves", "length_ang": 1.913, "bond_order": 0.4, "charge": -0.91, "hydrogen_bonds_accepted": 0}, {"atoms": "Si2–O1", "group": "OH", "length_ang": 1.662, "bond_order": 0.72, "charge": -0.86, "hydrogen_bonds_accepted": 1, "angle_from_the_leaving_atom": 88}, {"atoms": "Si2–O3", "group": "O(Si)", "length_ang": 1.649, "bond_order": 0.68, "charge": -1.0, "hydrogen_bonds_accepted": 0, "angle_from_the_leaving_atom": 88}, {"atoms": "Si2–O9", "group": "O(Si)", "length_ang": 1.648, "bond_order": 0.68, "charge": -1.01, "hydrogen_bonds_accepted": 0, "angle_from_the_leaving_atom": 89}, {"atoms": "Si2–O15", "group": "O(P)", "length_ang": 1.767, "bond_order": 0.52, "charge": -0.98, "hydrogen_bonds_accepted": 0, "angle_from_the_leaving_atom": 177}], "other_changing_bonds": [{"atoms": "O12–H34", "length_ang": 1.201, "bond_order": 0.42}, {"atoms": "O19–H34", "length_ang": 1.216, "bond_order": 0.41}]}, {"point": "the products' complex", "molecules": "Si₅H₁₁PO₁₁ + 3 H₂O", "free_energy_at_25_C_kJ_per_mol": {"ωB97M-V": 22.1, "PBE0-D3(BJ)": 12.2, "r²SCAN-D4": 12.0, "LC-ωPBE-D3(BJ)": 19.8, "ωB97M-V in C-PCM": 24.2}, "energy_without_thermal_terms_by_ωB97M-V_kJ_per_mol": -51.7, "centre": "Si2", "centre's_charge": 1.95, "centre's_neighbours": [{"atoms": "Si2–O12", "group": "OH(Si), which leaves", "length_ang": 4.808, "bond_order": 0, "charge": -0.89, "hydrogen_bonds_accepted": 1}, {"atoms": "Si2–O1", "group": "OH", "length_ang": 1.613, "bond_order": 0.81, "charge": -0.92, "hydrogen_bonds_accepted": 0}, {"atoms": "Si2–O3", "group": "O(Si)", "length_ang": 1.616, "bond_order": 0.74, "charge": -1.01, "hydrogen_bonds_accepted": 0}, {"atoms": "Si2–O9", "group": "O(Si)", "length_ang": 1.622, "bond_order": 0.72, "charge": -1.01, "hydrogen_bonds_accepted": 0}, {"atoms": "Si2–O17", "group": "O(P)", "length_ang": 1.646, "bond_order": 0.66, "charge": -0.97, "hydrogen_bonds_accepted": 0}]}], "barrier": {"at_25_C_kJ_per_mol": {"ωB97M-V": 72.6, "PBE0-D3(BJ)": 70.2, "r²SCAN-D4": 65.6, "LC-ωPBE-D3(BJ)": 66.5, "ωB97M-V in C-PCM": 78.5}, "range_over_the_methods_kJ_per_mol": 12.9, "that_range_as_percent_of_ωB97M-V's_barrier": 18, "by_ωB97M-V_it_runs": "from the separate reactants to saddle 2", "its_parts_by_ωB97M-V_kJ_per_mol": {"energy_in_a_vacuum": -13.0, "the_continuum": 11.4, "zero_point_energy": 5.8, "thermal_enthalpy": -5.3, "minus_T_times_entropy": 73.7}, "the_same_rise_by_the_structures'_B3LYP-D4_kJ_per_mol": 67.4}, "rates": [{"celsius": 25, "barrier_by_ωB97M-V_kJ_per_mol": 72.6, "log10_of_the_rate_per_second_with_1_mol_per_L_of_etchant": {"ωB97M-V": 0.1, "PBE0-D3(BJ)": 0.5, "r²SCAN-D4": 1.3, "LC-ωPBE-D3(BJ)": 1.1, "ωB97M-V in C-PCM": -1.0}, "log10_of_the_dilute_rate_constant_from_the_separate_reactants_by_ωB97M-V_L_per_mol_s": 0.1}, {"celsius": 80, "barrier_by_ωB97M-V_kJ_per_mol": 85.8, "log10_of_the_rate_per_second_with_1_mol_per_L_of_etchant": {"ωB97M-V": 0.2, "PBE0-D3(BJ)": 0.5, "r²SCAN-D4": 1.2, "LC-ωPBE-D3(BJ)": 1.1, "ωB97M-V in C-PCM": -0.7}}, {"celsius": 160, "barrier_by_ωB97M-V_kJ_per_mol": 105.0, "log10_of_the_rate_per_second_with_1_mol_per_L_of_etchant": {"ωB97M-V": 0.3, "PBE0-D3(BJ)": 0.6, "r²SCAN-D4": 1.1, "LC-ωPBE-D3(BJ)": 1.0, "ωB97M-V in C-PCM": -0.4}}], "net_reaction": {"about": "That bond's reaction with the neutral reagent, between separate molecules in the continuum with no explicit water, each at 1 mol/L but for water, which is pure. Against eight measured equilibria, ωB97M-V's net reactions are 28 kJ/mol (109%) too favourable for the four in which HF replaces a borate's OH, and 6 (47%) off on average for the rest.", "smiles": "O=P(O)(O)O + O[Si]12O[SiH2]O[SiH](O[SiH2]O1)O[SiH2]O2 >> O=P(O)(O)O[Si]1(O)O[SiH2]O[SiH](O[SiH2]O)O[SiH2]O1", "free_energy_at_25_C_kJ_per_mol": {"ωB97M-V": 17.3, "PBE0-D3(BJ)": 12.4, "r²SCAN-D4": 13.5, "LC-ωPBE-D3(BJ)": 14.3, "ωB97M-V in C-PCM": 21.1}, "energy_without_thermal_terms_by_ωB97M-V_kJ_per_mol": -40.1}, "other_saddles_or_held_points": {"about": "These are the structures' own B3LYP-D4 energies, with no thermal terms, above the reactants' complex. None is on the paths above.", "list": [{"between": ["intermediate 1", "an adduct"], "is_a_saddle": true, "energy_kJ_per_mol": 52.0, "changing_bonds_ang": ["O–H 1.23", "O–H 1.19"]}, {"between": ["intermediate 1", "an adduct"], "is_a_saddle": true, "energy_kJ_per_mol": 57.6, "changing_bonds_ang": ["O–H 1.15", "O–H 1.27"]}, {"between": ["the products' complex", "an adduct"], "is_a_saddle": true, "energy_kJ_per_mol": 59.2, "changing_bonds_ang": ["Si–O 2.15"]}, {"between": ["an adduct", "an adduct"], "is_a_saddle": true, "energy_kJ_per_mol": 66.8, "changing_bonds_ang": ["Si–O 1.89", "O–H 1.15", "O–H 1.62", "O–H 1.28"]}, {"between": ["the products' complex", "an adduct"], "is_a_saddle": true, "energy_kJ_per_mol": 70.7, "changing_bonds_ang": ["O–H 1.19", "Si–O 2.01", "O–H 1.05", "O–H 1.58", "O–H 1.46", "O–H 1.02", "O–H 1.23"]}]}, "starts_in_the_search": 10290, "series": ["SiOH with three bridges to a siloxane cage, in which what changes is the cage", "Si(OH)–O at a bridgehead of the cage Si(OSiH₂O)₃SiH with each etchant"], "structures_ang": {"the separate cluster": ["O 3.121 0.729 -0.788", "Si 1.586 0.390 -0.397", "O 1.394 -1.207 -0.616", "Si 0.344 -2.466 -0.473", "O -1.126 -1.880 -0.032", "Si -1.972 -0.577 0.472", "O -1.978 0.540 -0.719", "Si -1.043 1.428 -1.739", "O 0.536 1.197 -1.345", "O -1.230 0.056 1.782", "Si 0.129 0.795 2.339", "O 1.268 0.768 1.154", "H 3.446 1.640 -0.723", "H 0.219 -3.132 -1.781", "H 0.834 -3.377 0.578", "H -3.339 -0.963 0.806", "H -1.264 0.962 -3.120", "H -1.373 2.854 -1.568", "H -0.185 2.198 2.667", "H 0.635 0.046 3.503"], "the reactants' complex": ["O -1.685 1.555 1.751", "Si -0.257 1.836 1.072", "O 0.036 3.436 1.007", "Si 0.835 4.590 0.148", "O 2.222 3.935 -0.444", "Si 3.012 2.538 -0.750", "O 2.098 1.605 -1.730", "Si 0.742 0.666 -1.663", "O -0.188 1.221 -0.431", "O 3.229 1.745 0.663", "Si 2.590 1.368 2.127", "O 0.957 1.156 1.957", "O -2.034 -1.287 -1.421", "P -2.238 -1.654 0.093", "O -0.800 -1.984 0.621", "O -3.090 -2.971 0.165", "O -2.935 -0.561 0.822", "O -2.046 -4.902 -1.222", "O -0.685 -3.064 -2.820", "O -0.077 -1.314 2.996", "H -2.195 0.753 1.431", "H 1.178 5.692 1.062", "H -0.005 5.032 -0.981", "H 4.299 2.818 -1.381", "H 1.147 -0.727 -1.407", "H 0.004 0.823 -2.926", "H 2.836 2.481 3.064", "H 3.162 0.093 2.588", "H -1.509 -1.943 -1.975", "H -0.578 -1.748 1.590", "H -1.528 -4.384 -1.879", "H -2.697 -5.400 -1.740", "H -2.716 -3.762 -0.359", "H -0.836 -3.045 -3.779", "H 0.277 -2.989 -2.708", "H -0.810 -1.188 3.618", "H 0.286 -0.420 2.839"], "saddle 1": ["O -1.885 -2.333 0.063", "Si -1.302 -0.890 -0.478", "O 0.196 -0.886 -1.129", "Si 1.036 -0.380 -2.435", "O 0.723 1.222 -2.683", "Si -0.374 2.341 -2.230", "O -0.292 2.482 -0.586", "Si -1.297 1.987 0.644", "O -1.792 0.473 0.291", "O -1.873 1.839 -2.623", "Si -2.911 0.549 -2.641", "O -2.226 -0.723 -1.884", "O 1.613 -2.895 1.932", "P 1.272 -1.375 1.872", "O 1.566 -0.862 3.327", "O 2.377 -0.767 0.934", "O -0.128 -1.091 1.442", "O 1.965 1.707 3.353", "O 2.261 1.843 0.573", "O -0.196 -4.346 0.855", "H -2.597 -2.691 -0.493", "H 2.474 -0.538 -2.165", "H 0.616 -1.126 -3.639", "H -0.070 3.621 -2.862", "H -0.512 2.044 1.886", "H -2.489 2.852 0.693", "H -3.169 0.175 -4.044", "H -4.148 0.981 -1.959", "H 0.900 -3.511 1.516", "H 1.701 0.147 3.393", "H 2.309 0.219 0.748", "H 2.073 1.896 2.393", "H 1.159 2.183 3.611", "H 3.043 2.241 0.159", "H 1.489 2.186 0.081", "H -0.649 -4.910 1.501", "H -0.861 -3.667 0.584"], "intermediate 1": ["O -1.789 -2.404 -0.021", "Si -1.107 -0.921 -0.378", "O 0.354 -0.845 -1.154", "Si 1.059 -0.299 -2.515", "O 0.719 1.308 -2.703", "Si -0.398 2.387 -2.206", "O -0.277 2.515 -0.561", "Si -1.286 1.988 0.656", "O -1.740 0.472 0.287", "O -1.893 1.854 -2.567", "Si -2.842 0.490 -2.517", "O -2.035 -0.745 -1.845", "O 1.525 -2.900 1.919", "P 1.215 -1.390 1.808", "O 1.310 -0.816 3.254", "O 2.378 -0.785 0.960", "O -0.158 -1.130 1.236", "O 1.942 1.672 3.317", "O 2.279 1.796 0.546", "O -0.289 -4.391 1.017", "H -2.436 -2.681 -0.687", "H 2.519 -0.438 -2.375", "H 0.561 -1.018 -3.706", "H -0.143 3.684 -2.828", "H -0.509 2.063 1.904", "H -2.493 2.834 0.704", "H -3.182 0.133 -3.911", "H -4.061 0.853 -1.762", "H 0.783 -3.550 1.565", "H 1.537 0.186 3.319", "H 2.323 0.202 0.744", "H 2.081 1.874 2.363", "H 1.187 2.220 3.583", "H 3.059 2.185 0.122", "H 1.502 2.149 0.066", "H -0.777 -4.833 1.729", "H -0.917 -3.720 0.637"], "saddle 2": ["O -1.990 -0.752 -0.247", "Si -0.340 -0.735 -0.040", "O 0.456 -2.029 0.602", "Si 1.860 -2.865 0.519", "O 3.010 -1.930 1.249", "Si 2.960 -0.541 2.114", "O 2.798 0.724 1.097", "Si 1.704 1.611 0.243", "O 0.531 0.634 -0.329", "O 1.662 -0.586 3.108", "Si 0.024 -0.714 3.155", "O -0.633 -0.125 1.750", "O -0.087 0.536 -3.424", "P 0.581 -0.819 -2.965", "O -0.159 -1.307 -1.701", "O 0.227 -1.907 -4.081", "O 2.053 -0.698 -2.899", "O -2.428 0.989 -2.307", "O -1.846 1.963 1.844", "O -2.012 3.055 -0.510", "H -2.516 -0.551 0.541", "H 1.691 -4.113 1.284", "H 2.273 -3.116 -0.873", "H 4.189 -0.402 2.891", "H 1.123 2.632 1.138", "H 2.407 2.222 -0.899", "H -0.348 -2.124 3.362", "H -0.473 0.152 4.241", "H -1.016 0.709 -3.076", "H -2.487 0.275 -1.628", "H -0.723 -2.081 -4.196", "H -3.232 0.929 -2.847", "H -2.759 1.798 2.133", "H -1.241 0.909 1.805", "H -1.903 2.383 0.919", "H -2.171 2.377 -1.210", "H -1.186 3.496 -0.763"]}, "run_times": ["search by a learned potential (OrbMol-v2) plus a model of solvation (37 atoms): 1,139 s on 32 vCPUs (AMD EPYC).", "convergence of saddles, with the descents to their ends, by B3LYP-D4 in C-PCM water, in PySCF, 6 runs (37 atoms): 1,228 to 3,653 s each on 32 vCPUs (AMD EPYC, Intel Xeon).", "relaxation of the lowest candidates by B3LYP-D4 in C-PCM water, in PySCF, 3 runs (37 atoms): 1,246 to 1,539 s each on 32 vCPUs (AMD EPYC, Intel Xeon).", "vibrations by B3LYP-D4 in C-PCM water, in PySCF, 11 runs (28 to 37 atoms): 1,149 to 2,562 s each on 32 vCPUs (AMD EPYC, Intel Xeon).", "def2-TZVPD single points in PySCF, in four functionals in SMD water, and in ωB97M-V also in C-PCM and a vacuum, 9 runs (37 atoms): 930 to 1,420 s each on 16 vCPUs (AMD EPYC, Intel Xeon).", "search by a learned potential (OrbMol-v2) plus a model of solvation, 3 runs (17 to 28 atoms): 231 to 642 s each on 16 vCPUs (AMD EPYC, Intel Xeon).", "relaxation of the lowest candidates by B3LYP-D4 in C-PCM water, in PySCF (20 atoms): 63 s on 8 vCPUs (Intel Xeon).", "vibrations by B3LYP-D4 in C-PCM water, in PySCF, 2 runs (17 to 20 atoms): 212 to 506 s each on 16 vCPUs (AMD EPYC).", "relaxation of the lowest candidates by B3LYP-D4 in C-PCM water, in PySCF, 2 runs (8 to 17 atoms): 66 to 276 s each on 4 vCPUs (AMD EPYC).", "search by a learned potential (OrbMol-v2) plus a model of solvation (8 atoms): 161 s on 4 vCPUs (AMD EPYC).", "vibrations by B3LYP-D4 in C-PCM water, in PySCF (8 atoms): 79 s on 4 vCPUs (AMD EPYC).", "relaxation of the lowest candidates by B3LYP-D4 in C-PCM water, in PySCF (28 atoms): 852 s on 16 vCPUs (AMD EPYC).", "def2-TZVPD single points in PySCF, in four functionals in SMD water, and in ωB97M-V also in C-PCM and a vacuum, 3 runs (8 to 20 atoms): 177 to 708 s each on 4 vCPUs (AMD EPYC, Intel Xeon).", "def2-TZVPD single points in PySCF, in four functionals in SMD water, and in ωB97M-V also in C-PCM and a vacuum (28 atoms): 1,325 s on 8 vCPUs (Intel Xeon)."]}